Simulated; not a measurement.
{"formula": "MnIr2Te6", "space_group": "C2/m", "property": "electric field gradients and quadrupole couplings", "method": {"name": "r²SCAN", "program": "dft", "known_error": "These runs use the DFT code's usual PAW data, as the ground state did."}, "notes": ["The gradients are for atoms at rest. Vzz is the tensor's principal value of largest size. A coupling is the size of eQVzz/h, for the isotope's tabulated quadrupole moment Q (Stone, IAEA, INDC(NDS)-0833, 2021). A site's number counts its element's sites in the structure's order.", "Spin–orbit coupling is left out, which can move the gradients at and beside Ir and Te. In our tests it moved some heavy elements' by next to nothing, and Bi's in Bi₂Se₃ by over half.", "The gradients are those of the magnetic state, whose order, uneven filling of the orbitals or slight distortion can give a site a gradient or an asymmetry that the structure's symmetry forbids. Where it makes a site's atoms differ, the largest is given. An NQR line leaves out the hyperfine field of that order, which would split it.", "The remaining notes are on the crystal's structure and ground state.", "r²SCAN can give a metal moments that are too large, or that the real one lacks, and can choose the wrong order."], "caution": "Some of these results are doubtful; see the notes after them.", "values": {"sites": {"Mn": {"Vzz_1e21_V_per_m2": -0.83, "asymmetry": 0.36, "isotope": "55Mn", "quadrupole_coupling_size_MHz": 6.59, "highest_NQR_line_MHz": 1.93}, "Ir": {"Vzz_1e21_V_per_m2": 8.07, "asymmetry": 0.98, "isotope": "191Ir", "quadrupole_coupling_size_MHz": 159, "highest_NQR_line_MHz": 91.5}, "Te1": {"Vzz_1e21_V_per_m2": 8.49, "asymmetry": 0.55}, "Te2": {"Vzz_1e21_V_per_m2": 16.8, "asymmetry": 0.41}, "Te3": {"Vzz_1e21_V_per_m2": 29.2, "asymmetry": 0.53}}}, "structure": {"cell": {"a": 20.125, "b": 4.025, "c": 5.591, "beta": 90.53}, "sites": [["Mn", "2a", 0, 0, 0], ["Ir", "4i", 0.3387, 0, 0.517], ["Te", "4i", 0.121, 0, 0.2091], ["Te", "4i", 0.2178, 0, 0.7271], ["Te", "4i", 0.4532, 0, 0.2894]], "relaxed_in": "r²SCAN", "starting_structure": "a calculated one from the Open Quantum Materials Database"}, "ground_state": {"method": "r²SCAN", "program": "dft", "energy_above_hull_meV_per_atom": 60, "magnetic_order": "ferromagnetic"}, "notes_on_the_results": {"notes": ["By Löwdin's projections in the DFT code, Ir's d orbitals hold 8.12 electrons, and dxy + dx²−y² − (dxz + dyz)/2 − dz² is −0.03, with z along the axis of Vzz. These counts move charge from anions to cations, so they compare only between sites with like neighbours, and to about 0.03 electron. A positive imbalance makes Vzz more positive, but uneven p orbitals, which aren't counted, often outweigh it.", "The gradient at Ir is less sure than the known error says.", "At Mn, Te1, Te2 and Te3, a coarser mesh of k-points may change the gradient by up to a quarter, or by 0.04 × 10²¹ V/m² where it is small.", "Where the asymmetry is near 1, Vzz's sign and axis say little."]}, "run_times": {"this_property": ["r²SCAN single point with electric field gradients (9 atoms, 1,760 k-points, spin-polarised): 5.1 min on 16 vCPUs (Intel Xeon).", "r²SCAN single point with electric field gradients on a coarser k-mesh as a check (9 atoms, 972 k-points, spin-polarised): 2.3 min on 16 vCPUs (Intel Xeon).", "r²SCAN single point (9 atoms, 400 k-points, spin-polarised): 56 s on 16 vCPUs (AMD EPYC).", "Together these used 2.2 vCPU-hours."]}}